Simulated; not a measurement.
{"formula": "CaEuAsCl", "space_group": "R3m", "property": "band gap", "method": {"name": "HSE06, without phonons or spin–orbit coupling", "program": "our DFT code", "known_error": "In our tests on three rock-salt chalcogenides of divalent europium, HSE06's gap was 1 to 1.5 eV narrower than the measured one, and we have no test on its other compounds."}, "notes": ["The least direct gap is taken within one spin.", "With divalent europium this gap depends on the code: VASP's is usually about 0.3 eV narrower than our DFT code's.", "HSE06 with spin–orbit coupling isn't set up here for magnets.", "Coordinates of k are in the reciprocal axes of the conventional cell.", "The remaining notes are on the crystal's structure and ground state.", "r²SCAN can make the volume of a compound of divalent Eu 5% too small."], "caution": "The crystal's structure or ground state is in some doubt; see the notes after the results.", "structure": {"cell": {"a": 4.297, "c": 20.296}, "sites": [["Ca", "3a", 0, 0, 0], ["Eu", "3a", 0, 0, 0.4852], ["As", "3a", 0, 0, 0.7392], ["Cl", "3a", 0, 0, 0.2438]], "relaxed_in": "r²SCAN+rVV10", "starting_structure": "a calculated one from the Open Quantum Materials Database"}, "values": {"band_gap_eV": 1.16, "gap_type": "indirect", "valence_top_at": "Γ", "conduction_bottom_at": "zone-boundary point k = (0, 0.5, 1)", "least_direct_gap_eV": 1.43, "least_direct_gap_at": "zone-boundary point k = (0, 0.5, 1)", "band_gap_with_spin_orbit_eV": null}, "ground_state": {"method": "r²SCAN+rVV10", "program": "our DFT code", "energy_above_hull_meV_per_atom": 30, "band_gap_eV": 0.0, "magnetic_order": "ferromagnetic", "kind_of_order_is_decided_in_this_method": false}, "notes_on_the_results": {"notes": ["Both edges belong to the majority spin.", "The structure was relaxed as a metal's, since r²SCAN+rVV10 leaves it no gap.", "The remaining notes are on the crystal's structure and ground state.", "The magnetic order is undecided, since the lowest states are too close to rank with confidence.", "r²SCAN puts europium's filled 4f states too high, which often closes a gap, and then makes its magnetic order unreliable. In that functional the crystal's electrons nearly fill whole bands, so the real one may well be a semiconductor.", "r²SCAN+rVV10 can choose the wrong magnetic order in a metal."]}, "run_times": {"this_property": ["Our DFT code, HSE06 single point with band energies (4 atoms, 196 k-points, bands at 2 k-points, spin-polarised): 35 s on 16 vCPUs (Intel Xeon)."]}}